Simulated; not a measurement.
{"formula": "Ta2AuAl3", "space_group": "P6_3/mmc", "property": "electric field gradients and quadrupole couplings", "method": {"name": "r²SCAN", "program": "dft", "known_error": "These runs use's own PAW data, which differ from the ground state's."}, "notes": ["The gradients are for atoms at rest. Vzz is the tensor's principal value of largest size. A coupling is the size of eQVzz/h, for the isotope's tabulated quadrupole moment Q (Stone, IAEA, INDC(NDS)-0833, 2021).", "Spin–orbit coupling is left out, which can move the gradients at and beside Ta and Au. In our tests it moved some heavy elements' by next to nothing, and Bi's in Bi₂Se₃ by over half."], "caution": "Some of these results are doubtful; see the notes after them.", "structure": {"cell": {"a": 5.187, "c": 8.117}, "sites": [["Ta", "4f", "1/3", "2/3", 0.0723], ["Au", "2a", 0, 0, 0], ["Al", "6h", 0.8271, 0.6542, 0.25]], "relaxed_in": "r²SCAN", "starting_structure": "a calculated one from the Alexandria database"}, "values": {"sites": {"Ta": {"Vzz_1e21_V_per_m2": -14.3, "asymmetry": 0.0, "isotope": "181Ta", "quadrupole_coupling_size_MHz": 1095, "highest_NQR_line_MHz": 235}, "Au": {"Vzz_1e21_V_per_m2": 5.82, "asymmetry": 0.0, "Vzz_axis": "along c", "isotope": "197Au", "quadrupole_coupling_size_MHz": 76.9, "highest_NQR_line_MHz": 38.5}, "Al": {"Vzz_1e21_V_per_m2": 0.15, "asymmetry": 0.36, "isotope": "27Al", "quadrupole_coupling_size_MHz": 0.519, "highest_NQR_line_MHz": 0.152}}}, "ground_state": {"method": "r²SCAN", "program": "dft", "energy_above_hull_meV_per_atom": 0, "magnetic_order": "none"}, "notes_on_the_results": {"notes": ["By Löwdin's projections in the DFT code, Au's d orbitals hold 9.49 electrons, and dxy + dx²−y² − (dxz + dyz)/2 − dz² is +0.03, with z along the axis of Vzz. These counts move charge from anions to cations, so they compare only between sites with like neighbours, and to about 0.03 electron. A positive imbalance makes Vzz more positive, but uneven p orbitals, which aren't counted, often outweigh it.", "The gradient at Au is less sure than the known error says. Those of linear gold(I) were 11 to 38% too small, and those of square-planar gold(III) up to 1.9 mm/s off, most of all where the measured one is near zero.", "At Ta and Al, a coarser mesh of k-points may change the gradient by up to a quarter, or by 0.04 × 10²¹ V/m² where it is small."]}, "run_times": {"this_property": ["r²SCAN single point with electric field gradients (12 atoms, 1,152 k-points): 69 s on 4 vCPUs (Intel Xeon).", "r²SCAN single point with electric field gradients on a coarser k-mesh as a check (12 atoms, 600 k-points): 41 s on 4 vCPUs (Intel Xeon).", "r²SCAN single point (12 atoms, 600 k-points): 18 s on 4 vCPUs (AMD EPYC).", "Together these used 8.5 vCPU-minutes."]}}